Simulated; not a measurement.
{"series": "Core levels after a step on bare Co(0001): first WL₆ dissociates at its bond to L; and in this step the fragment gives L to the face", "what_changes": "the ligand L", "about": "These values are gathered from the members' own records, and the series may have further members that aren't given here. A pair of members is compared in the methods that have both. The methods disagree on it if two put it in opposite orders, each by more than any stated margin, and it's otherwise too close to tell if one is within that margin. Signs are counted likewise. A percentage is null where the mean size is within the margin. Agreement between methods doesn't show that they're right.", "quantities": [{"quantity": "W 4f7/2 binding energy from the Fermi level, in eV", "methods_and_checks": ["Plane-wave PAW DFT in VASP 6.6.1, as the difference of total energies with and without a core hole, corrected on a surface for the hole's periodic images. Each functional takes the same structure, which r²SCAN+rVV10 in our DFT code relaxed, mostly from a learned potential's proposal. Each element's binding energies are tied to one measured line, so the functionals' agreement on their size shows little, and it's their changes between members that test them. The runs have a frozen core, and on our test molecules r²SCAN's 2p shifts of Al, Si, P and S were on average 6 to 7% larger than all-electron PySCF's, by up to 0.6 eV, and some metals' were off by as large a share or more. A small shift whose initial- and final-state parts nearly cancel can be off by a larger one. A member with unlike atoms of an element gives the sort that its note names. Unless the quantity names an element, that atom can be of another element from one member to the next, as the one that binds comes first. Outside metals each face has its own zero, its vacuum level, so a change of binding energy between faces includes that of their potentials, and spectra wouldn't show it as it stands. Members can differ in their site and coverage, and their own records have the known errors."], "members": [{"member": "CO", "note": "4f7/2 of W in C4O4W, bonded to 4 C, and to 3 Co of the surface; its sort is unchecked against measurements", "r²SCAN": 30.8, "RPBE": 30.82, "PBEsol": 30.79}, {"member": "F", "note": "4f7/2 of W in F4W, bonded to 4 F, and to Co of the surface; its sort is unchecked against measurements", "r²SCAN": 33.5, "RPBE": 33.53, "PBEsol": 33.55}], "agreement": {"margin": 0.1, "all methods": {"on_each_member's_sign": {"agree": 2, "disagree": 0}, "on_each_pair's_order": {"agree": 1, "disagree": 0}}, "RPBE against r²SCAN": {"on_each_member's_sign": {"agree": 2, "disagree": 0}, "on_each_pair's_order": {"agree": 1, "disagree": 0}, "mean_difference": 0.025, "mean_absolute_difference_as_percent_of_the_mean_size": 0.1, "mean_absolute_difference_in_changes_between_members_as_percent_of_their_mean_size": 0.4}, "PBEsol against r²SCAN": {"on_each_member's_sign": {"agree": 2, "disagree": 0}, "on_each_pair's_order": {"agree": 1, "disagree": 0}, "mean_difference": 0.02, "mean_absolute_difference_as_percent_of_the_mean_size": 0.1, "mean_absolute_difference_in_changes_between_members_as_percent_of_their_mean_size": 2.2}}}, {"quantity": "shift from the substrate's own line, of a surface atom that the species has changed, in eV", "methods_and_checks": ["Plane-wave PAW DFT in VASP 6.6.1, as the difference of total energies with and without a core hole, corrected on a surface for the hole's periodic images. Each functional takes the same structure, which r²SCAN+rVV10 in our DFT code relaxed, mostly from a learned potential's proposal. Each element's binding energies are tied to one measured line, so the functionals' agreement on their size shows little, and it's their changes between members that test them. The runs have a frozen core, and on our test molecules r²SCAN's 2p shifts of Al, Si, P and S were on average 6 to 7% larger than all-electron PySCF's, by up to 0.6 eV, and some metals' were off by as large a share or more. A small shift whose initial- and final-state parts nearly cancel can be off by a larger one. A member with unlike atoms of an element gives the sort that its note names. Unless the quantity names an element, that atom can be of another element from one member to the next, as the one that binds comes first. Outside metals each face has its own zero, its vacuum level, so a change of binding energy between faces includes that of their potentials, and spectra wouldn't show it as it stands. Members can differ in their site and coverage, and their own records have the known errors."], "members": [{"member": "CO", "note": "2p3/2 of surface Co bonded to 9 Co, and to 2 C of the species; its own record has a doubt; its sort is unchecked against measurements", "r²SCAN": 0.24, "RPBE": 0.36, "PBEsol": 0.33}, {"member": "F", "note": "2p3/2 of surface Co bonded to 9 Co, and to F of the species; its own record has a doubt; its sort is unchecked against measurements", "r²SCAN": -0.1, "RPBE": -0.2, "PBEsol": -0.21}], "agreement": {"margin": 0.1, "all methods": {"on_each_member's_sign": {"agree": 1, "disagree": 0, "too_close_to_tell": 1}, "on_each_pair's_order": {"agree": 1, "disagree": 0}}, "RPBE against r²SCAN": {"on_each_member's_sign": {"agree": 1, "disagree": 0, "too_close_to_tell": 1}, "on_each_pair's_order": {"agree": 1, "disagree": 0}, "mean_difference": 0.01, "mean_absolute_difference_as_percent_of_the_mean_size": 64.7, "mean_absolute_difference_in_changes_between_members_as_percent_of_their_mean_size": 64.7}, "PBEsol against r²SCAN": {"on_each_member's_sign": {"agree": 1, "disagree": 0, "too_close_to_tell": 1}, "on_each_pair's_order": {"agree": 1, "disagree": 0}, "mean_difference": -0.01, "mean_absolute_difference_as_percent_of_the_mean_size": 58.8, "mean_absolute_difference_in_changes_between_members_as_percent_of_their_mean_size": 58.8}}}]}